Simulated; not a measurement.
{"formula": "Na4Cd3Se5", "space_group": "Pnma", "property": "spin–orbit splittings at the band edges", "method": {"name": "r²SCAN with spin–orbit coupling", "program": "dft", "known_error": "In our tests on 11 semiconductors with no atom heavier than tellurium, r²SCAN's split-off energies were typically 5% under the measured ones (in Carrier and Wei, arXiv:cond-mat/0403409), while its gaps are usually too narrow, and its spin splittings have had only one test against measurement (Sakano et al., arXiv:1205.3005)."}, "notes": ["The bands, and so the gap, were made self-consistent with spin–orbit coupling, with no atom moved.", "The crystal has an inversion, which with time reversal keeps every level twofold, so no band's spins are split.", "The remaining notes are on the crystal's structure and ground state.", "The gap in r²SCAN+rVV10 is typically 20 to 30% too narrow, by our tests."], "values": {"r²SCAN_gap_without_the_coupling_eV": 1.66, "r²SCAN_gap_with_the_coupling_eV": 1.55, "valence_top_at": "Γ", "conduction_bottom_at": "Γ", "valence_spin_splitting_meV": 0, "valence_spin_splitting_coefficient_α_eV_Å": 0, "conduction_spin_splitting_meV": 0, "conduction_spin_splitting_coefficient_α_eV_Å": 0}, "structure": {"cell": {"a": 13.96, "b": 4.247, "c": 20.118}, "sites": [["Na", "4c", 0.0041, 0.25, 0.2311], ["Na", "4c", 0.0068, 0.25, 0.5824], ["Na", "4c", 0.1138, 0.25, 0.0514], ["Na", "4c", 0.2777, 0.25, 0.1664], ["Cd", "4c", 0.0748, 0.25, 0.8705], ["Cd", "4c", 0.2063, 0.25, 0.4648], ["Cd", "4c", 0.3148, 0.25, 0.7832], ["Se", "4c", 0.1157, 0.25, 0.3481], ["Se", "4c", 0.1351, 0.25, 0.7464], ["Se", "4c", 0.3548, 0.25, 0.0318], ["Se", "4c", 0.3828, 0.25, 0.6556], ["Se", "4c", 0.3945, 0.25, 0.4464]], "relaxed_in": "r²SCAN+rVV10", "starting_structure": "a calculated one from the Materials Project"}, "ground_state": {"method": "r²SCAN+rVV10", "program": "dft", "energy_above_hull_meV_per_atom": 0, "magnetic_order": "none"}, "notes_on_the_results": {"notes": ["Without the coupling, the valence edge at Γ has three levels within 60 meV. With it, the second pair of levels there lies 79 meV lower than the first, and the third 133 meV lower. The closest fit to one threefold level has a split-off energy of 96 meV, with the reverse of the coupling's sign in p orbitals. That doesn't count as a value, since without the coupling another level lies only 22 meV beyond them, and may be among those pairs.", "Without the coupling, the conduction edge isn't a threefold level that lies clear of the other bands, so it gets no split-off energy."]}, "run_times": {"this_property": ["r²SCAN single point (48 atoms, 10 k-points): 41 s on 4 vCPUs (Intel Xeon).", "r²SCAN single point (48 atoms, 40 k-points): 20 s on 16 vCPUs (AMD EPYC).", "r²SCAN single point with band energies, 2 runs (48 atoms, 10 k-points): 18 s (bands at 4 k-points) and 48 s (bands at 30 k-points) on 16 vCPUs (Intel Xeon).", "r²SCAN+SOC single point with band energies (48 atoms, 10 k-points, with a search for the band edges over many further k-points): 2.8 min on 16 vCPUs (Intel Xeon).", "Together these used 70 vCPU-minutes."]}}